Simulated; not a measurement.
{"formula": "K3GaO3", "space_group": "C2/m", "property": "effective masses", "method": {"name": "r²SCAN without spin–orbit coupling or phonons, as the bare bands' conductivity masses, averaged over each edge's carriers at 300 K", "program": "The DFT code and BoltzTraP2 26.3.1", "known_error": "We have no test on bands as narrow as its holes', whose masses depend strongly on the functional, and whose real carriers often hop as small polarons, while in our tests the electrons' masses of 12 semiconductors were 8% off HSE06's."}, "notes": ["A carrier's mass is the harmonic mean over directions.", "The distance to the next band is the least at one k-point, among the states within 0.1 eV of the edge.", "A density-of-states mass gives the effective density of states at 300 K, and can lie under the conductivity mass where a band isn't parabolic.", "Values are capped at 50 mₑ. A heavier mass is only rough, and the interpolation's noise can make it far too light.", "The remaining notes are on the crystal's structure and ground state.", "The gap in r²SCAN is typically 20 to 30% too narrow, by our tests."], "values": {"electron_mass_mₑ": 0.45, "electron_masses_by_direction_mₑ": {"at 13° from [101]": 0.42, "along b": 0.44, "at 7° from [10−1]": 0.49}, "electron_density_of_states_mass_mₑ": 0.44, "effective_density_of_conduction_states_at_300_K_per_cm3": 7.4e+18, "conduction_bottom_at": "Γ", "distance_to_the_next_conduction_band_eV": 2.74, "hole_mass_mₑ": 17, "hole_masses_by_direction_mₑ": {"at 13° from [101]": 8.2, "at 19° from [10−1]": 23, "along b": "over 50"}, "hole_density_of_states_mass_mₑ": 15, "effective_density_of_valence_states_at_300_K_per_cm3": 1.5e+21, "valence_top_at": "Γ", "distance_to_the_next_valence_band_eV": 0.01}, "structure": {"cell": {"a": 7.108, "b": 11.042, "c": 6.453, "beta": 101.98}, "sites": [["K", "4g", 0, 0.1918, 0], ["K", "4h", 0, 0.2593, 0.5], ["K", "4i", 0.3735, 0, 0.1481], ["Ga", "4i", 0.1706, 0, 0.6471], ["O", "4i", 0.0978, 0, 0.3427], ["O", "8j", 0.2074, 0.3632, 0.2342]], "relaxed_in": "r²SCAN", "starting_structure": "a calculated one from the Materials Project"}, "ground_state": {"method": "r²SCAN", "program": "dft", "energy_above_hull_meV_per_atom": 0, "magnetic_order": "none"}, "notes_on_the_results": {"notes": ["Holes, whose edge lies at Γ: 8.21 mₑ at 13° from [101], 23.0 at 19° from [10−1] and 160 along b, with a harmonic mean of 17.5. Their density-of-states mass, with all bands and valleys, is 15.4 mₑ. At the edge's own wavevector, the next band lies 0.15 eV lower. Among the states within 0.1 eV of the edge, that vertical distance falls to about 0.01 eV."]}, "run_times": {"this_property": ["r²SCAN single point with band energies, 5 runs (14 atoms, 36 k-points): from 6 s (bands at 75 k-points) to 21 s (bands at 320 k-points) on 16 vCPUs (AMD EPYC), summing to 65 s.", "r²SCAN single point with band energies (14 atoms, 36 k-points, bands at 13 k-points): 9 s on 4 vCPUs (AMD EPYC).", "BoltzTraP2, band interpolation and Boltzmann transport (14 atoms, 10 bands, 460 irreducible k-points): 43 s on 4 vCPUs (AMD EPYC).", "Together these used 21 vCPU-minutes."]}}